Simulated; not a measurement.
{"formula": "VCr2Si", "space_group": "Ama2", "property": "orbital make-up of the electronic states", "method": {"name": "r²SCAN, with Löwdin's projections of the states", "program": "our DFT code", "known_error": "In our tests on 61 crystals, our DFT code and VASP agreed within 0.05 eV on a centre and 1 point on a share nine times in ten, but another choice of orbitals often changes a share by 10 to 60% of itself, and typically moves a centre by 0.1 eV, or by 0.3 for an early metal's d and 0.7 for a metal's p."}, "notes": ["Our DFT code projects the states on free atoms' orbitals, made orthogonal by Löwdin's method, and our own script averages over energy, so counts and shares are approximate.", "A shell's centre is the mean energy of the middle 80% of its filled states, over all its element's atoms, and its marks are the means around their 10% and 90% points. Its count includes its share of the bonds, so a formally empty shell has one too.", "Energies are from the Fermi level, and states are counted down to −17 eV. A shell may have gaps between its marks, so its centre is a mean and needn't be a level. Weight in a distant band can pull a mark far out, and the centre too.", "Densities of states are of both spins, and are converged to about 5%, except beside narrow peaks and in dips. Those at the Fermi level are averaged over about 0.1 eV, so beside a steep edge they take in its tail.", "The rest of the states lies in shells that aren't named, such as most elements' outer s, or in no orbital, as between the atoms. Most metals' empty p shells aren't projected on, so their neighbours' counts and shares take in part of that weight.", "The remaining notes are on the crystal's structure and ground state.", "r²SCAN puts the magnetic metals Cr, Fe and Co too low in energy beside many of their compounds, so one that has been made can seem unstable, most of all where that element is among its competing phases."], "caution": "The crystal's structure or ground state is in some doubt; see the notes after the results.", "structure": {"cell": {"a": 4.556, "b": 6.429, "c": 6.424}, "sites": [["V", "4b", 0.25, 0.1255, 0], ["Cr", "4a", 0, 0, 0.3731], ["Cr", "4b", 0.25, 0.3748, 0.2494], ["Si", "4b", 0.25, 0.2476, 0.6237]], "relaxed_in": "r²SCAN", "starting_structure": "a calculated one from the Open Quantum Materials Database"}, "values": {"filled_shells": {"V 3d": {"electrons_per_atom": 4.0, "centre_eV": -2.15, "lower_mark_eV": -4.7, "upper_mark_eV": -0.7}, "Cr 3d": {"electrons_per_atom": 5.3, "centre_eV": -2.2, "lower_mark_eV": -4.6, "upper_mark_eV": -0.7}, "Si 3p": {"electrons_per_atom": 3.0, "centre_eV": -4.17, "lower_mark_eV": -5.9, "upper_mark_eV": -1.8}}, "states_at_the_fermi_level_per_eV_per_atom": 0.56, "mean_states_per_eV_per_atom_in_ranges_from_the_fermi_level": {"−1.5 to 0 eV": 0.97, "−0.3 to 0 eV": 0.48, "0 to 0.3 eV": 0.64, "0 to 1.5 eV": 0.86}, "shares_at_the_fermi_level_percent": {"Cr 3d": 68, "V 3d": 24, "Si 3p": 4, "the rest": 5}, "states_at_the_fermi_level_per_eV_per_atom_of_its_element": {"V 3d": 0.54, "Cr 3d": 0.76, "Si 3p": 0.085}}, "ground_state": {"method": "r²SCAN", "program": "our DFT code", "energy_above_hull_meV_per_atom": 23, "magnetic_order": "antiferromagnetic"}, "notes_on_the_results": {"notes": ["Within 1.5 eV of the Fermi level the density of states, per eV and atom and averaged over about 0.1 eV, is highest (1.56) at −0.85 eV. It stays above half of that from −2.93 to −0.63 eV, which reaches beyond those 1.5 eV. Within 1.5 eV of the Fermi level it is lowest (0.36) at −0.45 eV.", "The remaining notes are on the crystal's structure and ground state.", "The crystal lies 23 meV per atom above another structure of this formula, one built by analogy with a form of Mn₂VSi, in space group Fm-3m.", "DFT often gives a metal weak moments that the real one lacks, so this one's may not be real."]}, "run_times": {"this_property": ["Our DFT code, r²SCAN single point with density of states (16 atoms, 288 k-points, 1,500-point k-mesh for the density of states, spin-polarised): 90 s on 16 vCPUs (AMD EPYC)."]}}